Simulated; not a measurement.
{"formula": "Sr4OBr6", "space_group": "P6_3mc", "property": "piezoelectric response", "method": {"name": "r²SCAN+rVV10, from the Berry phases and stresses of strained cells, the Born charges and the vibrations at Γ, at 0 K, with the response to a field in r²SCAN", "program": "dft", "known_error": "In our tests of r²SCAN on three crystals like wurtzite, d₃₃ was 2 to 20% from the measured one, and a soft crystal's coefficients, or those whose electrons' and atoms' parts largely cancel, can be much further off."}, "notes": ["The coefficients are the independent ones of one domain, in Voigt's notation, with x along a and y in the plane of a and b. e is for a held strain, and d for a free crystal. Both change sign in the inverted crystal.", "The remaining notes are on the crystal's structure and ground state.", "The gap of a halide in r²SCAN+rVV10 is typically 25 to 35% too narrow, by our tests."], "structure": {"cell": {"a": 9.835, "c": 7.522}, "sites": [["Sr", "2b", "1/3", "2/3", 0], ["Sr", "6c", 0.2002, 0.7998, 0.4135], ["O", "2b", "1/3", "2/3", 0.3138], ["Br", "6c", 0.1372, 0.8628, 0.027], ["Br", "6c", 0.4665, 0.5335, 0.7096]], "relaxed_in": "r²SCAN+rVV10", "starting_structure": "a calculated one from the Materials Project"}, "values": {"largest_longitudinal_e_C_per_m2": 0.16, "largest_longitudinal_d_pC_per_N": 4.3, "largest_shear_d_pC_per_N": 5.2, "size_of_hydrostatic_d_pC_per_N": 0.9, "largest_longitudinal_g_mV_m_per_N": 61.6, "largest_thickness_coupling_k2_percent": 0.6, "largest_shear_thickness_coupling_k2_percent": 0.6, "largest_clamped_film_e31f_C_per_m2": 0.11, "largest_harvesting_figure_GPa": 0.19, "e_C_per_m2": {"e15": 0.03, "e31": 0.05, "e33": -0.16}, "d_pC_per_N": {"d15": 2.4, "d31": 1.7, "d33": -4.3}, "elastic_constants_GPa": {"C11": 60.1, "C12": 27.5, "C13": 23.5, "C33": 54.8, "C44": 14.1}}, "ground_state": {"method": "r²SCAN+rVV10", "program": "dft", "energy_above_hull_meV_per_atom": 0, "magnetic_order": "none"}, "notes_on_the_results": {"notes": ["The longitudinal e is largest in size along c, at −0.16 C/m². Of that, +0.03 comes from the electrons with the atoms held, and −0.19 from the atoms' shifts, to which the vibration at 110 cm⁻¹ (88% Br and 12% Sr, by kinetic energy) gives −0.13.", "A plate's most nearly longitudinal thickness vibration has a coupling k² of up to 0.6%, with the plate's normal along c. Along it, the static permittivity with the cell held is 7.8, and the stiffness against stretching is 55 GPa. A shear thickness vibration's k² is up to 0.6%, with the normal along any direction 32° from c. Its motion is along (x, y, z) = (0.85, 0.00, −0.53) if the normal lies between x and z, with an e of 0.09 C/m² in size and a stiffness at zero field of 16.4 GPa. The static permittivity along that normal is 7.9.", "In a film that its substrate holds in the plane, the transverse coefficient e₃₁,f, which is the charge on its faces for a stretch in the plane, is up to 0.11 C/m² in size, with the film's normal along c. With that normal, e₃₁,f is +0.11 C/m² for any stretch in the plane. Of the +0.11, −0.03 comes from the electrons with the atoms held, and +0.14 from the atoms' shifts, to which the vibration at 82 cm⁻¹ (91% Br, by kinetic energy) gives +0.10. The harvesting figure e₃₁,f²/ε is up to 0.19 GPa, with the normal along c, where the film's relative permittivity is 7.9.", "In size, the largest longitudinal d is 4.3 pC/N, along c. The largest voltage coefficient g of a plate with electrodes on its faces, which is d over the free crystal's permittivity, both along its normal, is 61.6 mV m/N, along c. The largest shear coefficient of any cut is 5.2 pC/N in size, with the field along any direction 32° from c, and the shear in a plane that contains the field. The hydrostatic coefficient, which is the polarisation that an equal pressure on all sides gives, is 0.9 pC/N in size. For a field along the polar axis, in whichever sense gives the larger result, the least of the three principal strain coefficients is −1.7 pC/N."]}, "run_times": {"this_property": ["r²SCAN+rVV10 finite-difference Γ-point phonons with their ground state (22 atoms, 3×3×3 k-mesh): 1.8 min on 16 vCPUs (AMD EPYC).", "r²SCAN DFPT permittivity and Born charges with their ground state (22 atoms, 3×3×3 k-mesh, further k-points of its own for the field's response): 27 s on 16 vCPUs (AMD EPYC).", "r²SCAN+rVV10 single point with Berry-phase polarisation, 3 runs (22 atoms, 36 k-points): 31 to 34 s each on 4 vCPUs (AMD EPYC), summing to 97 s.", "r²SCAN+rVV10 single point with Berry-phase polarisation, 2 runs (22 atoms, 36 k-points): 15 s each on 16 vCPUs (AMD EPYC).", "Together these used 51 vCPU-minutes."]}}